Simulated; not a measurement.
{"formula": "MnPtCr2O8", "space_group": "Cmmm", "property": "magnetic ground state among collinear orders", "method": {"name": "r²SCAN+U (U = 1.7 eV on Mn and 1 eV on Cr)", "program": "dft", "known_error": "On oxides and halides with a U in our tests, it told rightly whether a magnet has a net moment or is an antiferromagnet in 158 of 184, missed measured ordered moments by 0.3 μB on average, and gave an order to 10 of 11 that really have none. Its competing phases and elements may have used any of our builds. Put on one zero, their energies agreed within 0.13 meV per atom in nine of ten, but about one magnetic run in fifty ended in another state."}, "notes": ["The moments are spins alone, and a site's is that within a sphere whose radius is about 0.4 of its atom's shortest bond.", "A label such as O1 counts that element's sites, in the structure's order.", "The values with spin–orbit coupling rest on a further run, with no atom moved and the spins started along c. All the others leave it out.", "The polarisation is averaged over about 0.1 eV."], "caution": "Some of these results are doubtful; see the notes after them.", "values": {"magnetic_order": "ferrimagnetic", "kind_of_order_is_decided_in_this_method": true, "net_moment_μB_per_formula_unit": 1.0, "magnetisation_T": 0.099, "site_moments_μB": {"Mn": -2.44, "Pt": -0.15, "Cr": 1.99, "O1": -0.1, "O2": -0.15, "O3": -0.07}, "spin_polarisation_at_fermi_level_percent": 100, "whole_band_gap_of_the_insulating_spin_eV": 1.14, "with_spin_orbit": {"sizes_of_spin_moments_μB": {"Mn": 2.44, "Pt": 0.15, "Cr": 1.99, "O": 0.1}, "net_spin_moment_μB_per_formula_unit": 1.03}, "without_it_on_the_same_k_points": {"sizes_of_spin_moments_μB": {"Mn": 2.44, "Pt": 0.15, "Cr": 1.98, "O": 0.1}, "net_spin_moment_μB_per_formula_unit": 1.0}, "list_of_orders": [{"order": "the ground state's order (spins opposed in none of the Cr–Cr pairs at 2.92 Å, none at 3.03 Å, all of the Cr–Mn pairs at 3.46 Å and all at 3.48 Å)", "energy_meV_per_magnetic_atom": -4.5}, {"order": "parallel spins", "energy_meV_per_magnetic_atom": 0}, {"order": "spins opposed in none of the Cr–Cr pairs at 2.92 Å, none at 3.03 Å, none of the Cr–Mn pairs at 3.46 Å and all at 3.48 Å", "energy_meV_per_magnetic_atom": 12.2}, {"order": "spins opposed in all of the Cr–Cr pairs at 2.92 Å, none at 3.03 Å, half of the Cr–Mn pairs at 3.46 Å and half at 3.48 Å", "energy_meV_per_magnetic_atom": 63}]}, "structure": {"cell": {"a": 6.266, "b": 6.323, "c": 5.938}, "sites": [["Mn", "2a", 0, 0, 0], ["Pt", "2d", 0, 0, 0.5], ["Cr", "4l", 0, 0.5, 0.2449], ["O", "4g", 0.3032, 0, 0], ["O", "4h", 0.3102, 0, 0.5], ["O", "8n", 0, 0.1959, 0.2389]], "relaxed_in": "r²SCAN+U (U = 1.7 eV on Mn and 1 eV on Cr)", "starting_structure": "a calculated one from the Alexandria database"}, "ground_state": {"method": "r²SCAN+U", "program": "dft", "energy_above_hull_meV_per_atom": 11}, "notes_on_the_results": {"notes": ["By their coarse meshes of k-points, the list's energies can be several meV off.", "Spins are parallel out to 3.03 Å, and opposed in all of the Cr–Mn pairs at 3.45 Å and in all at 3.48 Å.", "This is the lowest state found from 24 collinear starts. The list's distances and energies, per Mn or Cr atom, are from rougher runs with fewer k-points, on the structure relaxed from parallel spins. With the two compared states relaxed and with the full k-points, this state lies 5.6 meV per Mn or Cr atom below parallel spins. The list leaves out further states, from +16.2 up.", "The electrons with a U may settle in several states, and this is the lowest that a search found in this cell.", "It is a half-metal, with its gap in the minority spin.", "The crystal comes out as a metal with its U, which suits insulators: a U favours moments, and an order of charges or orbitals that would open a gap can be missed."]}}